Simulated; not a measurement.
{"formula": "C14H8O3", "space_group": "C2/c", "property": "orbital make-up of the electronic states", "method": {"name": "r²SCAN+rVV10, with Löwdin's projections of the states", "program": "our DFT code", "known_error": "In our tests on 61 crystals, our DFT code and VASP agreed within 0.05 eV on a centre and 1 point on a share nine times in ten, but another choice of orbitals often changes a share by 10 to 60% of itself, and typically moves a centre by 0.1 eV, or by 0.3 for an early metal's d and 0.7 for a metal's p."}, "notes": ["Our DFT code projects the states on free atoms' orbitals, made orthogonal by Löwdin's method, and our own script averages over energy, so counts and shares are approximate.", "A shell's centre is the mean energy of the middle 80% of its filled states, over all its element's atoms, and its marks are the means around their 10% and 90% points. Its count includes its share of the bonds, so a formally empty shell has one too.", "Energies are from the valence-band top, and states are counted down to −12 eV. A shell may have gaps between its marks, so its centre is a mean and needn't be a level. Weight in a distant band can pull a mark far out, and the centre too.", "The shares of the highest filled and the lowest empty state are means over any states that are degenerate with them. Those within 0.3 eV can differ, since a flatter band nearby can outweigh that state.", "The rest of the states lies in shells that aren't named, such as most elements' outer s, or in no orbital, as between the atoms.", "The remaining notes are on the crystal's structure and ground state.", "In a crystal of molecules, the gap in r²SCAN+rVV10 was typically 35 to 45% narrower than by G₀W₀ in our tests."], "caution": "Some of these results are doubtful; see the notes after them.", "values": {"filled_shells": {"C 2p": {"electrons_per_atom": 2.7, "centre_eV": -4.91, "lower_mark_eV": -9.5, "upper_mark_eV": -1.4}, "H 1s": {"electrons_per_atom": 0.7, "centre_eV": -5.41, "lower_mark_eV": -10.1, "upper_mark_eV": -2.7}, "O 2p": {"electrons_per_atom": 4.4, "centre_eV": -3.89, "lower_mark_eV": -7.7, "upper_mark_eV": -1.2}}, "shares_within_0.3_eV_of_the_valence_band_top_percent": {"C 2p": 83, "O 2p": 11, "H 1s": 5, "the rest": 1}, "shares_within_0.3_eV_of_the_conduction_band_bottom_percent": {"C 2p": 81, "O 2p": 12, "H 1s": 4, "the rest": 2}, "shares_of_the_highest_filled_state_percent": {"C 2p": 84, "O 2p": 11, "H 1s": 4, "the rest": 1}, "shares_of_the_lowest_empty_state_percent": {"C 2p": 83, "O 2p": 11, "H 1s": 4, "the rest": 2}}, "structure": {"cell": {"a": 14.308, "b": 9.513, "c": 7.502, "beta": 116.03}, "sites": [["C", "4e", 0, 0.0135, 0.25], ["C", "4e", 0, 0.8668, 0.25], ["C", "8f", 0.0531, 0.3669, 0.8445], ["C", "8f", 0.08, 0.2143, 0.8913], ["C", "8f", 0.085, 0.0819, 0.401], ["C", "8f", 0.0843, 0.2345, 0.4038], ["C", "8f", 0.1632, 0.1456, 0.0395], ["C", "8f", 0.1648, -0.0023, 0.0422], ["H", "8f", 0.0482, 0.4211, 0.9686], ["H", "8f", 0.1132, 0.422, 0.8192], ["H", "8f", 0.2295, 0.0567, 0.6583], ["H", "8f", 0.2265, 0.2021, 0.1555], ["O", "4e", 0, 0.3, 0.25], ["O", "8f", 0.1477, 0.3112, 0.5247]], "relaxed_in": "r²SCAN+rVV10", "starting_structure": "a measured one from the Crystallography Open Database"}, "ground_state": {"method": "r²SCAN+rVV10", "program": "our DFT code", "energy_above_hull_meV_per_atom": 193, "magnetic_order": "none"}, "notes_on_the_results": {"notes": ["What a shell has below the lowest energy that is counted, as in the 2s bands of N, O and F, is left out, so its count can be short. That limit may run through a band here, so the marks and centres of H 1s may depend on it.", "The remaining notes are on the crystal's structure and ground state.", "Its volume ends 7% smaller than in the measured structure from which it began. The calculation leaves out thermal and zero-point expansion."]}, "run_times": {"this_property": ["Our DFT code, r²SCAN+rVV10 single point with density of states (50 atoms, 4×4×4 k-mesh, 576-point k-mesh for the density of states): 1.8 min on 16 vCPUs (AMD EPYC)."]}}